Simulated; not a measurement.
{"formula": "Sc5Ge4", "space_group": "C2/m", "property": "orbital make-up of the electronic states", "method": {"name": "r²SCAN, with Löwdin's projections of the states", "program": "our DFT code", "known_error": "In our tests on 61 crystals, our DFT code and VASP agreed within 0.05 eV on a centre and 1 point on a share nine times in ten, but another choice of orbitals often changes a share by 10 to 60% of itself, and typically moves a centre by 0.1 eV, or by 0.3 for an early metal's d and 0.7 for a metal's p."}, "notes": ["Our DFT code projects the states on free atoms' orbitals, made orthogonal by Löwdin's method, and our own script averages over energy, so counts and shares are approximate.", "A shell's centre is the mean energy of the middle 80% of its filled states, over all its element's atoms, and its marks are the means around their 10% and 90% points. Its count includes its share of the bonds, so a formally empty shell has one too.", "Energies are from the Fermi level, and states are counted down to −17 eV. A shell may have gaps between its marks, so its centre is a mean and needn't be a level. Weight in a distant band can pull a mark far out, and the centre too.", "Densities of states are of both spins, and are converged to about 5%, except beside narrow peaks and in dips. Those at the Fermi level are averaged over about 0.1 eV, so beside a steep edge they take in its tail.", "The rest of the states lies in shells that aren't named, such as most elements' outer s, or in no orbital, as between the atoms. Most metals' empty p shells aren't projected on, so their neighbours' counts and shares take in part of that weight.", "The d shell of Sc is wide enough to take in part of the neighbours' states, so its weight in the filled states and at the Fermi level can be too high."], "caution": "The crystal's structure or ground state is in some doubt; see the notes after the results.", "values": {"filled_shells": {"Sc 3d": {"electrons_per_atom": 1.9, "centre_eV": -1.75, "lower_mark_eV": -5.7, "upper_mark_eV": -0.3}, "Ge 4s": {"electrons_per_atom": 1.4, "centre_eV": -8.9, "lower_mark_eV": -10.8, "upper_mark_eV": -5.6}, "Ge 4p": {"electrons_per_atom": 3.2, "centre_eV": -2.89, "lower_mark_eV": -5.8, "upper_mark_eV": -1.2}}, "states_at_the_fermi_level_per_eV_per_atom": 0.39, "mean_states_per_eV_per_atom_in_ranges_from_the_fermi_level": {"−1.5 to 0 eV": 0.48, "−0.3 to 0 eV": 0.52, "0 to 0.3 eV": 0.49, "0 to 1.5 eV": 0.63}, "shares_at_the_fermi_level_percent": {"Sc 3d": 78, "Ge 4p": 14, "Ge 4s": 1, "the rest": 7}, "states_at_the_fermi_level_per_eV_per_atom_of_its_element": {"Sc 3d": 0.55, "Ge 4s": 0.007, "Ge 4p": 0.12}}, "structure": {"cell": {"a": 10.14, "b": 4.078, "c": 9.277, "beta": 112.58}, "sites": [["Sc", "2a", 0, 0, 0], ["Sc", "4i", 0.0944, 0, 0.3899], ["Sc", "4i", 0.2449, 0, 0.8319], ["Ge", "4i", 0.3652, 0, 0.3903], ["Ge", "4i", 0.4537, 0, 0.1618]], "relaxed_in": "r²SCAN", "starting_structure": "a calculated one from the Alexandria database"}, "ground_state": {"method": "r²SCAN", "program": "our DFT code", "energy_above_hull_meV_per_atom": 89, "magnetic_order": "ferromagnetic"}, "notes_on_the_results": {"notes": ["Within 1.5 eV of the Fermi level the density of states, per eV and atom and averaged over about 0.1 eV, is highest (0.77) at +0.60 eV. Within 1.5 eV of the Fermi level it is lowest (0.25) at −1.25 eV.", "The remaining notes are on the crystal's structure and ground state.", "The crystal lies 89 meV per atom above another structure of this formula, one from the Materials Project in space group Pnma.", "DFT often gives a metal weak moments that the real one lacks, so this one's may not be real."]}, "run_times": {"this_property": ["Our DFT code, r²SCAN single point with density of states (9 atoms, 10×10×10 k-mesh, 18×18×18 k-mesh for the density of states, spin-polarised): 2.5 min on 16 vCPUs (AMD EPYC)."]}}